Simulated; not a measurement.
{"formula": "AlNb(PO4)2(SO4)", "space_group": "Cc", "property": "spin–orbit splittings at the band edges", "method": {"name": "r²SCAN with spin–orbit coupling", "program": "dft", "known_error": "In our tests on 11 semiconductors with no atom heavier than tellurium, r²SCAN's split-off energies were typically 5% under the measured ones (in Carrier and Wei, arXiv:cond-mat/0403409), while its gaps are usually too narrow, and its spin splittings have had only one test against measurement (Sakano et al., arXiv:1205.3005)."}, "notes": ["The bands, and so the gap, were made self-consistent with spin–orbit coupling, with no atom moved.", "Coordinates of k are in the reciprocal axes of the conventional cell.", "The remaining notes are on the crystal's structure and ground state.", "In a wide-gap oxide of Ti, V, Nb, Ta, Mo or W, the gap in r²SCAN is typically 0 to 15% below the measured edge of absorption, by our tests."], "values": {"r²SCAN_gap_without_the_coupling_eV": 3.26, "r²SCAN_gap_with_the_coupling_eV": 3.25, "valence_top_at": "Γ", "conduction_bottom_at": "zone-boundary point k = (1, 0, 0)", "valence_spin_splitting_meV": 0, "valence_spin_splitting_coefficient_α_eV_Å": "under 0.05", "conduction_spin_splitting_meV": 0, "conduction_spin_splitting_coefficient_α_eV_Å": "under 0.05"}, "structure": {"cell": {"a": 14.722, "b": 8.479, "c": 8.765, "beta": 124.47}, "sites": [["Al", "4a", -0.0026, 0.2478, -0.002], ["Nb", "4a", 0.2176, 0.2592, 0.6487], ["P", "4a", 0.0933, 0.4697, 0.8117], ["P", "4a", 0.4683, 0.4089, 0.8061], ["S", "4a", 0.2544, 0.1172, 0.3186], ["O", "4a", 0.03, 0.3687, 0.8588], ["O", "4a", 0.0249, 0.424, 0.1487], ["O", "4a", 0.0722, 0.1715, 0.4751], ["O", "4a", 0.1521, 0.1809, 0.1623], ["O", "4a", 0.1691, 0.3624, 0.7813], ["O", "4a", 0.1816, 0.4327, 0.4846], ["O", "4a", 0.2637, 0.1347, 0.4945], ["O", "4a", 0.2588, 0.0573, 0.7973], ["O", "4a", 0.3463, 0.1906, 0.3277], ["O", "4a", 0.3689, 0.3286, 0.7967], ["O", "4a", 0.4701, 0.4187, 0.3423], ["O", "4a", 0.4607, 0.3735, 0.6314]], "relaxed_in": "r²SCAN", "starting_structure": "a calculated one from the Materials Project"}, "ground_state": {"method": "r²SCAN", "program": "dft", "energy_above_hull_meV_per_atom": 20, "magnetic_order": "none"}, "notes_on_the_results": {"notes": ["Without the coupling, neither edge is a threefold level that lies clear of the other bands, so no split-off energy is given.", "Spins at the valence edge: the band's two branches lie within 1 meV of each other. Near Γ they have no splitting that is linear in k, or one with a coefficient under 0.05 eV Å. The fit gives about 0.011, which is too small to be resolved here.", "Spins at the conduction edge: the band's two branches lie within 1 meV of each other. Near the zone-boundary point k = (1, 0, 0) they have no splitting that is linear in k, or one with a coefficient under 0.05 eV Å. The fit gives about 0.023, which is too small to be resolved here."]}, "run_times": {"this_property": ["r²SCAN+SOC single point with band energies (34 atoms, 3×3×3 k-mesh, with a search for the band edges over many further k-points): 1.8 min on 16 vCPUs (AMD EPYC)."]}}